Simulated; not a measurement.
{"formula": "LiBiSnTe3", "space_group": "P3m1", "property": "refractive index and optical absorption", "method": {"name": "r²SCAN with spin–orbit coupling, by independent particles, with the shift that would give HSE06's gap without the coupling, and without excitons, local fields or phonons", "program": "dft", "known_error": "In our tests it missed 15 measured gaps of compounds of Tl, Pb or Bi by 0.4 eV on average, mostly too low, and eight refractive indices were 4% too high."}, "notes": ["Each transition is smeared by 0.1 eV, which limits how well an onset is placed.", "The remaining notes are on the crystal's structure and ground state.", "The ground state's two gaps alone don't show whether spin–orbit coupling has inverted the bands.", "Without spin–orbit coupling, the gap in r²SCAN+rVV10 of a compound of Pb, Bi or Po can be far wider than the real one, as it is in PbTe and Bi₂Te₃.", "With spin–orbit coupling a gap in r²SCAN+rVV10 is usually too narrow, unless the bands are inverted, so it needn't be nearer the real one than the gap without."], "caution": "Some of these results are doubtful; see the notes after them.", "values": {"refractive_index_at_long_wavelengths": 5.62, "electronic_permittivity": 31.6, "refractive_index_at_589_nm": 4.6, "refractive_index_at_589_nm_by_polarisation": {"across c": 4.38, "along c": 5.03}, "birefringence_at_long_wavelengths": 0.741, "birefringence_at_589_nm": 0.656, "abbe_number": null, "onset_of_direct_absorption_at_1_per_μm_eV": 0.32, "onset_above_band_gap_eV": 0.14, "onset_of_direct_absorption_at_10_per_μm_eV": 0.98, "direct_absorption_at_589_nm_per_μm": 64, "efficiency_of_an_ideal_solar_cell_0.5_μm_thick_by_direct_absorption_percent": 1.0}, "structure": {"cell": {"a": 4.4, "c": 10.856}, "sites": [["Li", "1a", 0, 0, 0], ["Bi", "1b", "1/3", "2/3", 0.3239], ["Sn", "1c", "2/3", "1/3", 0.6876], ["Te", "1a", 0, 0, 0.493], ["Te", "1b", "1/3", "2/3", 0.8431], ["Te", "1c", "2/3", "1/3", 0.1522]], "relaxed_in": "r²SCAN+rVV10", "starting_structure": "a calculated one, made by putting other elements into a structure from the Materials Project or the Crystallography Open Database and relaxing it with the learned potential PET-OMat"}, "ground_state": {"method": "r²SCAN+rVV10", "program": "dft", "energy_above_hull_meV_per_atom": 15, "magnetic_order": "none"}, "notes_on_the_results": {"notes": ["Every transition is moved up by 0.12 eV, which without the coupling would make the least direct gap 0.81 eV, as in HSE06. The coupling narrows r²SCAN's least direct gap by 0.49 eV, to 0.19 eV, which the shift makes 0.32 eV. It narrows r²SCAN's band gap by 0.63 eV, and the same change turns the 0.81 eV in HSE06 into 0.18 eV.", "Up to 7 eV, the mean ε₂, smoothed by 0.1 eV, has peaks of 13 at 0.6 eV, 31 at 1.8 eV and 33 at 2.5 eV.", "Light of 589 nm lies above the direct gap, so the index there is the real part of a complex one, which we haven't tested and which can change fast with the wavelength. The mean index doesn't rise from 656 nm to 486, where it is 4.94 and 4.44, so it has no Abbe number.", "Sunlight (AM1.5G) offers 69.0 mA/cm² above the band gap of 0.18 eV, of which a film 500 nm thick on a mirror, with no reflection at its front, absorbs 68.5 by direct transitions. With only the radiative loss of a perfect absorber with that gap, a film's efficiency would be 1.0%.", "Without the coupling, by the same functional and shift, absorption would reach 1 per μm at 1.00 eV, which is 0.19 eV above its band gap of 0.81 eV; at 589 nm the absorption would be 49 per μm and the index 6.99; a film's efficiency would be 24.0%.", "The coupling could be strong enough here to have inverted the bands, which this crystal's symmetry wouldn't show. If it has, this isn't an ordinary insulator's spectrum."]}, "run_times": {"this_property": ["r²SCAN single point, 2 runs (6 atoms): 10 s (75 k-points) and 20 s (243 k-points) on 4 vCPUs (Intel Xeon).", "r²SCAN single point with band energies, 2 runs (6 atoms, 144 k-points): 14 s (bands at 3 k-points) and 26 s (bands at 69 k-points) on 4 vCPUs (Intel Xeon).", "HSE06 single point with band energies (6 atoms, 72 k-points, bands at 4 k-points): 27 s on 16 vCPUs (AMD EPYC).", "r²SCAN+SOC single point with band energies (6 atoms, 72 k-points, with a search for the band edges over many further k-points): 18 s on 16 vCPUs (Intel Xeon).", "r²SCAN+SOC ground state and band symmetries (6 atoms, 144 k-points): 27 s on 16 vCPUs (Intel Xeon).", "r²SCAN+SOC single point with independent-particle optics (6 atoms, 144 k-points, 9,216-point k-mesh for the optics, 146 bands): 9.6 min on 16 vCPUs (Intel Xeon).", "r²SCAN single point with independent-particle optics (6 atoms, 144 k-points, 9,216-point k-mesh for the optics, 73 bands): 2.8 min on 16 vCPUs (Intel Xeon).", "r²SCAN single point with independent-particle optics (6 atoms, 243 k-points, 73 bands, k·p interpolation between the k-points): 68 s on 4 vCPUs (Intel Xeon).", "Together these used 3.8 vCPU-hours."]}}